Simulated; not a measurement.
{"property": "capture of carriers at a defect's level", "host": "silicon", "formula": "Si", "space_group": "Fd-3m", "defect": "Ge on a site of Si next to S on a site of Si", "symbol": "Ge_Si–S_Si", "level": "(+1/0)", "series": ["Capture at the levels of Ge_Si–S_Si in silicon", "Capture at the (+1/0) level of Ge_Si in silicon, alone and with a neighbouring defect", "Capture at the (+1/0) level of S_Si in silicon, alone and with a neighbouring defect"], "method": "Every value is calculated by DFT, and not measured, in our plane-wave PAW DFT code. Each is under its method's name: the screened hybrid HSE06; DD-r²SCAN, which is r²SCAN with a share of 1/ε∞ = 0.089 of unscreened exact exchange; the middle-range hybrid HISS; or plain r²SCAN, whose gap is too narrow. The cell has 216 sites, on r²SCAN's lattice, with a shifted 2×2×2 k-mesh and smooth cutoffs centred on 300 eV (HSE06 and HISS) and 360 eV (DD-r²SCAN and r²SCAN). Each charge's start came from a search of many sites, shapes and spins in r²SCAN and HSE06, on an earlier build. HSE06 relaxed those starts. To find two states that a downhill path joins, one charge's structure is then given the other charge and relaxed. Each method relaxed both states at those spins, and followed each along the line through the minima, with closed shells kept unpolarised. Lower electronic states were searched for at both minima's structures, and not at the other points. The points take a looser SCF tolerance than the default, which moved a test's energy by under 0.2 meV. Where the carrier leaves its orbital on the defect, the difference of the two curves is extended as a straight line. Levels have Kumagai and Oba's correction (Phys. Rev. B 89, 195205), and count from that method's own band edges. Cross-sections follow Alkauskas, Yan and Van de Walle (Phys. Rev. B 90, 075202), on each method's anharmonic curves. All take HSE06's electron–phonon coupling with the bands within 26 meV of the edge, uncorrected for the cell's charge, and a point charge's Sommerfeld factor at HSE06's harmonic mean mass. That analysis is by our own code. There is no spin–orbit coupling, dispersion term, vibrational entropy or narrowing of the gap by vibrations.", "lab_check": {"result": "This kind missed most of the marks that were set before it was compared with measurements. Only its levels passed. The figures are HSE06's, mostly for Si, Ge and GaN, and no gate oxide or silicon nitride was checked.", "levels": "Passed in HSE06 and DD-r²SCAN, and missed in the other two. 55 of 57 were found, and missed by 0.13 eV on average (10% of the gap), and by up to 0.67. DD-r²SCAN's missed by 0.13, HISS's by 0.18 and r²SCAN's by 0.28. Differences within a host missed by 0.14 eV, which is 90% of their mean size, though those over 0.2 eV had the right sign in 93% of pairs. The only three in oxides (Ga₂O₃ and ZnO) were all about 0.4 eV too shallow (34 to 71% of their depth). HSE06's gaps of GaN and AlN are 8% too narrow, and the other hybrids' 5 to 16% too wide. Oxides' gaps may be further off.", "relaxation_energies": "Missed. 20 were too large by 0.17 eV on average (53% of the measured mean), as an offset and not a factor, and the other hybrids' were larger still. In GaN about 0.07 eV of that comes from how the measured ones are defined. Changes within a host were good to 28%, and those over 0.1 eV had the right sign in 96% of pairs. Ten phonon energies were 37% too low, largely as they leave out the ions beyond the cell.", "light": "Missed. All 16 energies were too low, by 0.45 eV on average (17%; DD-r²SCAN's missed by 12% and HISS's by 11%) and by up to 1.3 in ZnO, though changes over 0.2 eV within a host all had the right sign. Ten widths in GaN were within 11% on average, but their order was unreliable.", "cross_sections": "Missed badly. 30 of 44 got a value. The 16 that release under three times their relaxation energy were off by a median factor of 10, and by up to 10⁵. The other 14 were off by a median factor of about 6,000, and by up to 10¹⁰ or more, nearly all too low, as were all 7 at attractive centres.", "barriers": "Missed. The cross-sections' own had a value for only 11, which missed by 0.02 eV on average, or as much as their size. Of the 16 classical barriers on the curves, 8 were under 0.1 eV, and the rest were 0.12 to 2.3 eV. So a high barrier or a small cross-section here doesn't show that the real capture is slow."}, "known_error": "A random sample, of 69 levels of 25 defects, was repeated in HSE06 in a cell about twice as large, at one k-point. In gaps over 2 eV the levels moved by 0.3% of the gap on average, the relaxation energies by 1.5% of their mean and the barriers by 5% of theirs. In narrower gaps those were 1.3%, 7% and 27%, the last mostly in a few cases. Cross-sections typically moved under twofold, but at worst by over 10⁵ (in Ge). By the later, fuller set of those repeats, about one in nine distances between the minima, and one in seven Huang–Rhys factors, moved by 10% or more. Searching 26 crossings in all coordinates changed their barriers by about 20% of their mean, and lowered 5 by over 0.1 eV. In a small cell, VASP's HSE06 repeated 172 sums of the two relaxation energies to 0.3% of their mean in the wider gaps, and to 0.5% in the narrower. In one more it ended in another electronic state, and was 55% higher. A barrier that rests on an extended curve is rough. Searching 61 defects again, with three times the random moves, found a lower state at 7 of their 183 stable charges (4%).", "definitions": "Q is the mass-weighted distance along the straight line from the higher charge's minimum (x = 0) to the lower's (x = 1). A charge's relaxation energy is its energy at the other's structure above its own minimum. Its phonon energy is from the cell's curvature along Q about that minimum, and its Huang–Rhys factor counts the phonons in its relaxation. A barrier on the curves is the least classical energy at which the two states meet, with the carrier at its band's edge. Tunnelling or a crossing off the line can make a real activation energy far lower, and a repulsive centre's field adds to it. Marcus's is (released − λ)²/4λ, for the mean relaxation energy λ, where the two are within twofold. A capture is inverted if it releases more than the final charge's relaxation energy. Light's energies are vertical ones, between the level and that band's edge. They're given where they lie in the gap and both charges keep the carrier on the defect, and don't show that it glows. A width is at half height, for a Gaussian. It takes one vibration along the line for all those in the cell, and so is narrower than they would give wherever soft and stiff ones both take part. A cross-section is for direct capture by many phonons alone, into one final structure, and is the coefficient over √(3kT/m), with the density-of-states mass. It leaves out capture through excited or hydrogen-like states, other vibrations, Auger capture and light, so a real one can be far larger. The carrier is taken to be in its band, though many oxides trap holes by themselves. A host's atom between the sites, with an empty site beside it, has sometimes just swung aside by about 1 Å, with its bonds whole. A small v is a vacancy.", "notes_with_values_in_HSE06_unless_they_name_another_method": ["Some of these results are doubtful; see the notes after them."], "band_gap_eV": {"HSE06": 1.14, "DD-r²SCAN": 1.15, "HISS": 1.42, "r²SCAN": 0.77}, "level_above_valence_band_eV": {"HSE06": 0.96, "DD-r²SCAN": 0.93, "HISS": 1.3, "r²SCAN": 0.61}, "distance_between_the_minima_u½Å": {"HSE06": 0.92, "DD-r²SCAN": 1.05, "HISS": 0.48, "r²SCAN": 0.83}, "longest_move_of_an_atom_Å": {"HSE06": 0.1, "DD-r²SCAN": 0.12, "HISS": 0.05, "r²SCAN": 0.08}, "states": [{"charge": 1, "net_spin_μB": 1, "structure_in_HSE06": "One Ge lies 0.31 Å from a 4-fold site of Si, with 3 Si at 2.36 Å and 1 S at 2.90 Å. One S lies on a 4-fold site of Si, with 3 Si at 2.33 Å and 1 Ge at 2.90 Å. Those two atoms are 2.90 Å apart.", "relaxation_energy_eV": {"HSE06": 0.04, "DD-r²SCAN": 0.05, "HISS": 0.03, "r²SCAN": 0.02}, "phonon_energy_meV": {"HSE06": 21, "DD-r²SCAN": 22, "HISS": 30, "r²SCAN": 19}, "Huang_Rhys_factor": {"HSE06": 1.8, "DD-r²SCAN": 2.2, "HISS": 0.85, "r²SCAN": 1.2}}, {"charge": 0, "net_spin_μB": 0, "structure_in_HSE06": "One Ge lies on a 4-fold site of Si, with 3 Si at 2.35 Å and 1 S at 2.76 Å. One S lies on a 4-fold site of Si, with 3 Si at 2.38 Å and 1 Ge at 2.76 Å. Those two atoms are 2.76 Å apart.", "relaxation_energy_eV": {"HSE06": 0.03, "DD-r²SCAN": 0.04, "HISS": 0.02, "r²SCAN": 0.03}, "phonon_energy_meV": {"HSE06": 18, "DD-r²SCAN": 17, "HISS": 29, "r²SCAN": 18}, "Huang_Rhys_factor": {"HSE06": 1.9, "DD-r²SCAN": 2.3, "HISS": 0.79, "r²SCAN": 1.6}}], "electron_capture": {"reaction": "Ge_Si–S_Si(+1) + e⁻ → Ge_Si–S_Si(0)", "centre": "attractive", "energy_released_eV": {"HSE06": 0.18, "DD-r²SCAN": 0.22, "HISS": 0.11, "r²SCAN": 0.16}, "barrier_on_the_curves_eV": {"HSE06": "not found, as the level stops moving", "DD-r²SCAN": "not found, as the level stops moving", "HISS": 0.19, "r²SCAN": 0.62}, "Marcus's_barrier_eV": {"HSE06": 0.14, "DD-r²SCAN": 0.17, "HISS": 0.08, "r²SCAN": 0.18}, "emitted_light_eV": {"HSE06": 0.14, "DD-r²SCAN": 0.18, "HISS": 0.09, "r²SCAN": 0.13}, "its_width_at_0_K_eV": {"HSE06": 0.06, "DD-r²SCAN": 0.06, "HISS": 0.06, "r²SCAN": 0.05}, "absorbed_light_that_frees_the_carrier_eV": {"HSE06": 0.21, "DD-r²SCAN": 0.27, "HISS": 0.14, "r²SCAN": 0.19}, "doubts_on_the_cross_section": "An attractive centre often captures much faster through its hydrogen-like states.", "direct_multiphonon_cross_section_at_300_K_cm²": {"HISS": 6.7e-15, "r²SCAN": 1.1e-15}, "in_HSE06": {"coupling_eV_per_u½Å": 0.029, "coupling_taken_at": "Ge_Si–S_Si(+1)", "Sommerfeld_factor_at_300_K": 7.4}}, "hole_capture": {"reaction": "Ge_Si–S_Si(0) + h⁺ → Ge_Si–S_Si(+1)", "centre": "neutral", "energy_released_eV": {"HSE06": 0.96, "DD-r²SCAN": 0.93, "HISS": 1.3, "r²SCAN": 0.61}, "barrier_rests_on_an_extended_curve_in": "HSE06", "barrier_on_the_curves_eV": {"HSE06": "over 2.5", "DD-r²SCAN": "over 2.5", "HISS": "over 2.5", "r²SCAN": "over 2.5"}, "Marcus's_barrier_eV": {"HSE06": "over 2.5", "DD-r²SCAN": "over 2.5", "HISS": "over 2.5", "r²SCAN": "over 2.5"}, "emitted_light_eV": {"HSE06": 0.93, "DD-r²SCAN": 0.88, "HISS": 1.28, "r²SCAN": 0.59}, "its_width_at_0_K_eV": {"HSE06": 0.06, "DD-r²SCAN": 0.06, "HISS": 0.07, "r²SCAN": 0.04}, "absorbed_light_that_frees_the_carrier_eV": {"HSE06": 1.0, "DD-r²SCAN": 0.97, "HISS": 1.33, "r²SCAN": 0.64}, "doubts_on_the_cross_section": "In HSE06 the capture releases over three times its relaxation energy, where one vibration gives far too little, and other routes usually take over.", "direct_multiphonon_cross_section_at_300_K_cm²": {"HSE06": "under 1e-24", "DD-r²SCAN": "under 1e-24", "HISS": "under 1e-24", "r²SCAN": "under 1e-24"}, "in_HSE06": {"coupling_eV_per_u½Å": 0.0043, "coupling_taken_at": "Ge_Si–S_Si(+1)", "Sommerfeld_factor_at_300_K": 1.0}}, "agreement_between_methods": {"the_level_lies": {"in the gap's upper half": "HSE06, DD-r²SCAN, HISS and r²SCAN"}, "the_lower_barrier_on_the_curves_is": {"the electron's": "HISS and r²SCAN"}, "the_electron's_capture_is": {"inverted": "HSE06, DD-r²SCAN, HISS and r²SCAN"}, "the_hole's_capture_is": {"inverted": "HSE06, DD-r²SCAN, HISS and r²SCAN"}, "range_of_λ_among_the_hybrids_as_percent_of_its_mean": 57}, "atoms_in_HSE06": {"orbital_that_takes_the_carrier": "By Löwdin's projections at x = 0.5 and one k-point, which can make like atoms differ, it has 27% on Ge1 (mostly p), 7% on S1 (mostly s), 6% on Si2 (mostly p), 6% on Si1 (mostly p) and 5% on Si3 (mostly p), and 14% on the half of the atoms that is furthest from the defect.", "bonds_and_near_distances_that_change_most_Å_from_+1_to_0": ["Ge1–S1 2.896 → 2.755", "Si1–S1 2.330 → 2.385", "Si3–S1 2.330 → 2.385", "Si2–S1 2.330 → 2.385", "Si1–Si8 2.370 → 2.350", "Si3–Si7 2.370 → 2.350"], "columns": "atom | place at x = 0, in Å from the defect's middle | move to x = 1, in Å | moments at x = 0 and 1, in μB", "nearest_atoms": ["Ge1 | -0.84 0.84 0.84 | 0.02 -0.02 -0.02 | 0.35 0.00", "S1 | 0.84 -0.84 -0.84 | -0.06 0.06 0.06 | 0.07 0.00", "Si1 | -0.62 -2.12 -2.12 | -0.04 0.00 0.00 | 0.03 0.00", "Si2 | 2.12 0.62 -2.12 | 0.00 0.04 0.00 | 0.03 0.00", "Si3 | 2.12 -2.12 0.62 | 0.00 0.00 0.04 | 0.03 0.00", "Si4 | -2.08 -0.73 2.08 | 0.01 -0.01 -0.01 | 0.04 0.00", "Si5 | 0.73 2.08 2.08 | 0.01 -0.01 -0.01 | 0.04 0.00", "Si6 | -2.08 2.08 -0.73 | 0.01 -0.01 -0.01 | 0.04 0.00", "Si7 | 3.41 -0.68 1.99 | 0.01 -0.01 0.01 | 0.01 0.00", "Si8 | -1.99 -3.41 -0.68 | -0.01 -0.01 -0.01 | 0.01 0.00"]}, "curves_in_HSE06": {"columns": "x | Q in u½Å | the cell's energy in eV above its own minimum, of Ge_Si–S_Si(+1) | of Ge_Si–S_Si(0). Brackets mark a point that the curve leaves out, as one charge's electrons are changing their state there or before it, and a dash one that wasn't obtained.", "points": ["-6.45 | -5.94 | 2.583 | 2.704", "-4.77 | -4.39 | 1.396 | 1.512", "-3.23 | -2.97 | 0.616 | 0.736", "-1.85 | -1.71 | 0.188 | 0.302", "0.00 | 0.00 | 0.000 | 0.034", "0.25 | 0.23 | 0.003 | 0.019", "0.50 | 0.46 | 0.011 | 0.008", "0.75 | 0.69 | 0.022 | 0.002", "1.00 | 0.92 | 0.037 | 0.000", "3.03 | 2.80 | 0.295 | 0.162", "4.75 | 4.38 | 0.930 | 0.715", "5.87 | 5.41 | 1.770 | 1.494", "6.86 | 6.32 | (3.038) | 2.706"]}, "host_crystal": {"primitive_cell_Å": ["0.0000 2.7221 -2.7221", "-2.7221 -2.7221 0.0000", "0.0000 2.7221 2.7221"], "supercell_matrix": [[-3, -6, -3], [-3, 0, 3], [-3, 0, -3]], "nearest_image_Å": 16.3, "means_over_directions_in_HSE06": {"optical_permittivity": 11.22, "static_permittivity": 11.2}, "masses_of_one_band_and_valley_in_HSE06": {"electron": {"density_of_states": 0.32, "harmonic_mean": 0.26}, "hole": {"density_of_states": 0.57, "harmonic_mean": 0.22}}}, "notes_on_the_results": {"notes_with_values_in_HSE06_unless_they_name_another_method": ["In HSE06 and DD-r²SCAN the level stops moving along the line before it reaches the conduction band. An excited state, which an extended curve may follow, or other motions could still take it there, so this doesn't show that electrons are captured slowly."]}, "run_times": ["HSE06 relaxation and search for lower electronic states in our DFT code, 3 runs (216 atoms): 35 to 52 s each on one H100.", "HSE06 in our DFT code: both charges' relaxations, the points of both curves, and the searches for lower electronic states (216 atoms): 318 s on one H100.", "HSE06 relaxation of the perfect supercell, and band edges in the primitive cell, in our DFT code (216 atoms): 23 s on one H200.", "HSE06 electron–phonon couplings with the band edges in our DFT code (216 atoms): 243 s on one H100.", "DD-r²SCAN in our DFT code: both charges' relaxations, the points of both curves, and the searches for lower electronic states (216 atoms): 499 s on one H100.", "DD-r²SCAN relaxation of the perfect supercell, and band edges in the primitive cell, in our DFT code (216 atoms): 19 s on one H200.", "HISS in our DFT code: both charges' relaxations, the points of both curves, and the searches for lower electronic states (216 atoms): 343 s on one H100.", "HISS relaxation of the perfect supercell, and band edges in the primitive cell, in our DFT code (216 atoms): 29 s on one H100.", "r²SCAN in our DFT code: both charges' relaxations, the points of both curves, and the searches for lower electronic states (216 atoms): 2,748 s on 32 vCPUs (AMD EPYC 9755).", "r²SCAN relaxation of the perfect supercell, and band edges in the primitive cell, in our DFT code (216 atoms): 34 s on 32 vCPUs (AMD EPYC)."]}